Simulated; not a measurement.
{"formula": "C6H8CaO7", "space_group": "C2/m", "property": "Bader charges", "method": {"name": "r²SCAN+rVV10, with Bader's analysis of the density", "program": "our DFT code", "known_error": "In our tests on over 100 crystals, our DFT code's and VASP's mean charges of an element differed by 0.01 e in the median, and by about 0.3 e at most, in perchlorates, where our DFT code's match a calculation with all the electrons."}, "notes": ["Sites are numbered by element in the order of the structure's list, and are given only where an element's atoms differ by 0.05 e or more.", "A Bader charge is not an oxidation state: in a salt it's usually smaller, and in an alloy it also counts how the atoms share the space.", "Our own script averages the atoms' charges, and gives any maximum of the density on a bond between two like atoms of a non-metal or metalloid to those atoms.", "The remaining notes are on the crystal's structure and ground state.", "The gap in r²SCAN+rVV10 is typically 20 to 30% too narrow, by our tests."], "values": {"mean_charges_e": {"Ca": 1.66, "H": 0.48, "C": 0.54, "O": -1.25}, "charges_of_unlike_sites_e": {"H1": 0.06, "H2": 0.04, "H3": 0.62, "H4": 0.64, "H5": 0.63, "H6": 0.61, "C1": -0.01, "C2": -0.02, "C3": 0.83, "C4": 0.82, "O1": -1.28, "O2": -1.28, "O3": -1.21, "O4": -1.24, "O5": -1.25}, "mean_basin_volumes_Å3": {"Ca": 11.4, "H": 2.9, "C": 9.4, "O": 16.4}}, "structure": {"cell": {"a": 14.015, "b": 7.235, "c": 8.64, "beta": 107.43}, "sites": [["Ca", "4i", 0.2253, 0, 0.0886], ["H", "4g", 0, 0.1502, 0], ["H", "4h", 0, 0.1496, 0.5], ["H", "4i", 0.055, 0, 0.2539], ["H", "4i", 0.1626, 0, 0.3838], ["H", "8j", 0.1183, 0.1093, 0.7702], ["H", "8j", 0.2359, 0.1068, 0.6391], ["C", "4g", 0, 0.2992, 0], ["C", "4h", 0, 0.2994, 0.5], ["C", "8j", 0.0806, 0.3945, 0.6028], ["C", "8j", 0.0895, 0.3945, 0.0262], ["O", "4i", 0.098, 0, 0.8206], ["O", "4i", 0.1261, 0, 0.2669], ["O", "4i", 0.2449, 0, 0.577], ["O", "8j", 0.1553, 0.3183, 0.7023], ["O", "8j", 0.1739, 0.3194, 0.0486]], "relaxed_in": "r²SCAN+rVV10", "starting_structure": "a measured one from the Crystallography Open Database"}, "ground_state": {"method": "r²SCAN+rVV10", "program": "our DFT code", "energy_above_hull_meV_per_atom": 164, "magnetic_order": "none"}, "run_times": {"this_property": ["Our DFT code, r²SCAN+rVV10 single point with Bader charges (44 atoms, 100 k-points): 25 s on 16 vCPUs (AMD EPYC)."]}}